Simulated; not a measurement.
{"formula": "Sr2AcBiO6", "space_group": "P2_1/c", "property": "spin–orbit splittings at the band edges", "method": {"name": "r²SCAN with spin–orbit coupling", "program": "dft", "known_error": "In our tests on 11 semiconductors with no atom heavier than tellurium, r²SCAN's split-off energies were typically 5% under the measured ones (in Carrier and Wei, arXiv:cond-mat/0403409), while its gaps are usually too narrow, and its spin splittings have had only one test against measurement (Sakano et al., arXiv:1205.3005)."}, "notes": ["The bands, and so the gap, were made self-consistent with spin–orbit coupling, with no atom moved.", "The crystal has an inversion, which with time reversal keeps every level twofold, so no band's spins are split.", "Coordinates of k are in the reciprocal axes of the conventional cell.", "The remaining notes are on the crystal's structure and ground state.", "The gap in r²SCAN is typically 20 to 30% too narrow, by our tests."], "structure": {"cell": {"a": 6.029, "b": 6.278, "c": 10.549, "beta": 124.57}, "sites": [["Sr", "4e", 0.239, 0.0497, 0.7542], ["Bi", "2a", 0, 0, 0], ["Ac", "2d", 0.5, 0, 0.5], ["O", "4e", 0.1045, 0.2218, 0.4291], ["O", "4e", 0.2315, 0.6814, 0.4475], ["O", "4e", 0.3429, 0.0581, 0.2273]], "relaxed_in": "r²SCAN", "starting_structure": "a calculated one from the Alexandria database"}, "values": {"r²SCAN_gap_without_the_coupling_eV": 2.41, "r²SCAN_gap_with_the_coupling_eV": 2.34, "valence_top_at": "zone-boundary point k = (0.5, 0, 0)", "conduction_bottom_at": "Γ", "valence_spin_splitting_meV": 0, "valence_spin_splitting_coefficient_α_eV_Å": 0, "conduction_spin_splitting_meV": 0, "conduction_spin_splitting_coefficient_α_eV_Å": 0}, "ground_state": {"method": "r²SCAN", "program": "dft", "energy_above_hull_meV_per_atom": 10, "magnetic_order": "none"}, "notes_on_the_results": {"notes": ["Without the coupling, neither edge is a threefold level that lies clear of the other bands, so no split-off energy is given."]}, "run_times": {"this_property": ["r²SCAN+SOC single point with band energies (20 atoms, 36 k-points, with a search for the band edges over many further k-points): 16 min on 16 vCPUs (Intel Xeon)."]}}